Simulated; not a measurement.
{"formula": "BeAlSiO4(OH)", "space_group": "P2_1/c", "property": "the elastic constants, and the bulk, shear and Young's moduli", "method": {"name": "small strains, starting from the crystal as relaxed in r²SCAN+D4", "program": "our DFT code", "run_in": "r²SCAN+D4", "as_run": ["Our DFT code strained the relaxed crystal, in r²SCAN+D4."], "in_general": "The cell is strained slightly along each independent direction, its atoms are relaxed, and the elastic constants are read from the stresses, in the ground state's own method and magnetic order. The moduli are Hill's means for a dense polycrystal at 0 K. They say how a perfect crystal gives at first, and nothing of when it yields or breaks. Our DFT code, VASP or ABINIT gives the forces and stresses, and our own scripts fit the constants to them. Outside our DFT code they also relax the atoms, and they correct VASP's stress for its cutoff."}, "notes": ["Our DFT code strained the relaxed crystal, in r²SCAN+D4."], "values": {"bulk_modulus_in_GPa": 159, "shear_modulus_in_GPa": 102, "Young's_modulus_in_GPa": 252}, "structure": {"cell": {"a": 4.62, "b": 14.279, "c": 4.766, "beta": 100.22}, "sites": [["Be", "4e", 0.0431, 0.199, 0.3265], ["Al", "4e", 0.4576, 0.5552, 0.2483], ["H", "4e", 0.5128, 0.2051, 0.479], ["Si", "4e", 0.0361, 0.6003, 0.6772], ["O", "4e", 0.0273, 0.7003, 0.844], ["O", "4e", 0.1512, 0.6228, 0.3783], ["O", "4e", 0.2625, 0.5319, 0.8816], ["O", "4e", 0.2902, 0.0536, 0.8987], ["O", "4e", 0.3797, 0.1686, 0.3424]], "relaxed_in": "r²SCAN+D4", "starting_structure": "a measured one from the Crystallography Open Database"}, "notes_on_the_results": {"notes": ["Elastic constants in GPa (atoms relaxed under strains of about 1%, x along a and y in the plane of a and b): C₁₁ = 301, C₁₂ = 87.8, C₁₃ = 106, C₂₂ = 264, C₂₃ = 82.1, C₃₃ = 330, C₄₄ = 111, C₅₅ = 116, C₆₆ = 83.3, C₁₅ = 17.1, C₂₅ = 16.5, C₃₅ = −10.3, C₄₆ = 12.9.", "A polycrystal, by Hill's mean: bulk modulus 159 GPa, shear modulus 102 GPa, Young's modulus 252 GPa, Poisson's ratio 0.24.", "A scan of these strained cells with the program dftd4 found no sharp step in D4."]}, "run_times": {"this_calculation": ["Our DFT code, r²SCAN+D4 relaxation in a fixed cell for the elastic constants, 9 runs (36 atoms, 72 k-points): from 9 s (2 steps) to 47 s (5 steps) on 16 vCPUs, summing to 3.4 min.", "dftd4, D4 dispersion coefficients under strain (36 atoms): 2 s on 4 vCPUs (AMD EPYC).", "Together these used 54 vCPU-minutes."]}}